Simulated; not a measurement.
{"formula": "NiPd2Cu3", "space_group": "P4/mmm", "property": "electric field gradients and quadrupole couplings", "method": {"name": "r²SCAN", "program": "our DFT code", "known_error": "In our tests on 74 crystals, none a known magnet or with a U, 83 quadrupole couplings lay typically 10% from the measured ones, but small ones can be far off, and in four salts with nearly degenerate d orbitals Fe's Mössbauer splittings were mostly 1.6 to 3 times too large."}, "notes": ["The gradients are for atoms at rest. Vzz is the tensor's principal value of largest size. A coupling is the size of eQVzz/h, for the isotope's tabulated quadrupole moment Q (Stone, IAEA, INDC(NDS)-0833, 2021). A site's number counts its element's sites in the structure's order.", "The gradient at Pd is what is left of large parts that cancel. In our repeats of gradients over 0.3 × 10²¹ V/m² that passed our other checks, our DFT code's and VASP's sizes differed by over a quarter at 3 of 36 sites of Pd and 12 of 55 of Pt.", "The gradient at Ni is less sure than the known error says. In our repeats of gradients over 0.3 × 10²¹ V/m² that passed our other checks, our DFT code's and VASP's sizes differed by over a quarter at 17 of 48 sites of Ni and 12 of 44 of Ir, against 4% of all others.", "The gradients are those of the magnetic state, whose order, uneven filling of the orbitals or slight distortion can give a site a gradient or an asymmetry that the structure's symmetry forbids. Where it makes a site's atoms differ, the largest is given. An NQR line leaves out the hyperfine field of that order, which would split it.", "The remaining notes are on the crystal's structure and ground state.", "r²SCAN can give a metal moments that are too large, or that the real one lacks, and can choose the wrong order."], "caution": "Some of these results are doubtful; see the notes after them.", "values": {"sites": {"Ni": {"Vzz_1e21_V_per_m2": -7.95, "asymmetry": 0.0, "isotope": "61Ni", "quadrupole_coupling_size_MHz": 31.1, "highest_NQR_line_MHz": 15.6}, "Pd": {"Vzz_1e21_V_per_m2": 0.85, "asymmetry": 0.0, "isotope": "105Pd", "quadrupole_coupling_size_MHz": 13.6, "highest_NQR_line_MHz": 4.07}, "Cu1": {"Vzz_1e21_V_per_m2": -0.31, "asymmetry": 0.0, "Vzz_axis": "along c", "isotope": "63Cu", "quadrupole_coupling_size_MHz": 1.67, "highest_NQR_line_MHz": 0.833}, "Cu2": {"Vzz_1e21_V_per_m2": -0.38, "asymmetry": 0.0, "Vzz_axis": "along c (towards a neighbouring Cu)", "isotope": "63Cu", "quadrupole_coupling_size_MHz": 2.01, "highest_NQR_line_MHz": 1.0}}}, "structure": {"cell": {"a": 2.923, "c": 8.776}, "sites": [["Ni", "1a", 0, 0, 0], ["Pd", "2g", 0, 0, 0.3233], ["Cu", "1d", 0.5, 0.5, 0.5], ["Cu", "2h", 0.5, 0.5, 0.1476]], "relaxed_in": "r²SCAN", "starting_structure": "a calculated one from the Alexandria database"}, "ground_state": {"method": "r²SCAN", "program": "our DFT code", "energy_above_hull_meV_per_atom": 57, "magnetic_order": "antiferromagnetic", "kind_of_order_is_decided_in_this_method": false}, "notes_on_the_results": {"notes": ["At Cu1, a coarser mesh of k-points changes the gradient by 24%.", "At Cu2, a coarser mesh of k-points changes the gradient by 6%.", "By Löwdin's projections, Cu1's d orbitals hold 9.77 electrons, and dxy + dx²−y² − (dxz + dyz)/2 − dz² is 0.00, with z along the axis of Vzz; Cu2's d orbitals hold 9.75 electrons, and dxy + dx²−y² − (dxz + dyz)/2 − dz² is +0.01, with z along the axis of Vzz. These counts move charge from anions to cations, so they compare only between sites with like neighbours, and to about 0.03 electron. A positive imbalance makes Vzz more positive, but uneven p orbitals, which aren't counted, often outweigh it.", "At Ni and Pd, a coarser mesh of k-points may change the gradient by up to a quarter, or by 0.04 × 10²¹ V/m² where it is small.", "The remaining notes are on the crystal's structure and ground state.", "The magnetic order is undecided, since the lowest states are too close to rank with confidence."]}, "run_times": {"this_property": ["Our DFT code, r²SCAN single point with electric field gradients, 2 runs (12 atoms, spin-polarised): 50 s (576 k-points) and 93 s (1,350 k-points) on 16 vCPUs (AMD EPYC).", "Our DFT code, r²SCAN single point (12 atoms, 576 k-points, spin-polarised): 57 s on 16 vCPUs (AMD EPYC).", "Together these used 53 vCPU-minutes."]}}